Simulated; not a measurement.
{"material": "amorphous SiO₂/largely crystalline HfO₂ with an oxide layer of Mo, at 3.6×10¹⁴ cations/cm²", "family": "thinner and thicker dipole layers between amorphous silica and largely crystalline hafnia", "design": {"dopant": "Mo", "codopant": null, "share": 50, "cations": 4}, "added_cations_1e14_per_cm2": {"Mo": 3.63}, "method": "Learned potentials made this structure. NEP89 quenched the two films, and PET-MAD relaxed them, and then, with every mass set to 25 u, melted the middle of the stack at 5000 K, held it at 3200 K for 4.5 ps, cooled it to 1400 K in 9 ps and then to 100 K, and relaxed it. r²SCAN at 500 eV (PAW, Γ point, dipole correction) then relaxed it for up to 12 steps, towards 0.12 eV/Å. Atoms tagged 0 stayed where the potentials put them, and those tagged 2 moved as one body. The undoped stacks' and crystalline oxides' values were calculated beforehand in the DFT code, with the same PAW files. A threshold shift is the vacuum step of a blank, which is the same stack with a layer of HfO₂, less this stack's. The blank's layer has as many cations as this one. What HSE06 adds to the blank is taken from a blank with eight. No cell was tested for whether bonds still join the silica to the hafnia.", "check_against_measurements": "At this dose the method failed its check. With La, Al and Y, mean shifts from the blank were 0.165 V off, where predicting no shift gives 0.166, though the three came out in the measured order. From the stack with no layer, which wasn't the check's zero, they were 0.05 V off. The measured values were interpolated or scaled from other doses, and the other elements and quantities are unchecked at this one. No measured shift was compared for Mo.", "limits": "There is no silicon channel, gate metal or fixed charge, and the layer was put at the interface by hand. The potentials have no explicit long-range electrostatics. PET-MAD's energies favour large dipoles more than r²SCAN's do, so it probably exaggerates differences between layers. The slab's free faces can set its gap. The melt's height is fixed by an assumed volume for each oxide, which the added thickness mostly repeats.", "note": "This is one small glass. Its step scatters from glass to glass by 0.6 to 1.2 V, depending on the layer, so only the mean of many is a prediction. A state's shares are as the DFT code divides it among the atoms, and another division would give other shares.", "zero_of_the_shifts": "The blank only adds HfO₂ to HfO₂, which should shift nothing, yet its vacuum step lies 0.21 ± 0.05 V from that of the stack with no layer, for an unknown cause. So the zero of these shifts is unsure by about that much, and those from the blank were mostly more negative than the measured ones. This layer's mean shift is negative from the blank and positive from the stack with no layer, so the calculation doesn't show which way it moves a threshold.", "r2SCAN": {"vacuum_step_hafnia_less_silica_eV": -1.697, "slab_gap_eV": 2.501, "highest_filled_state_shares": {"O": 0.94, "Si": 0.01, "Hf": 0.05, "Mo": 0.0}, "lowest_empty_state_shares": {"O": 0.35, "Si": 0.0, "Hf": 0.05, "Mo": 0.59}, "threshold_shift_V": 0.323, "largest_force_left_eV_per_angstrom": 0.069, "dopants": {"Mo": {"effective_coordination_number": 4.1, "oxygen_bond_angstrom": 1.802, "share_of_its_oxygens_on_Si": 0.12, "share_of_its_oxygens_on_Hf": 0.53}}, "Si_O_Si_bridges": 45, "oxygens_on_one_Si": 6, "O_O_bonds": 0}, "structure_from_the_learned_potentials": {"cell_angstrom": [10.5, 10.5, 28.0], "elements": "O O O O Si O Si O O O O O Si O O Si Si Si O Si Si O O O Si O Si O O Si O O O Si O O O O O Si Si O O Si O O O O O Si Si O O O O O O Si Si O Si O O O Si Si O O Si O O Si O Hf Hf O O O O O O O O O O O O Hf O O Hf Hf O O O Hf Hf O O Hf O Hf Hf O Hf Hf Hf Hf O O Hf O Hf O O O O O O O O O O Hf O O O O Hf Hf Hf Hf O O O O Hf O Hf O O Hf O O Mo O Mo O Mo O O O O O O Mo O O O O", "tags": "0100111100100001010001101111000100100000111011001000101111110001101011012121122222111221122212221112111211211122221211112111212221121222222121111111111111111111", "positions_angstrom": [[7.958, 3.794, 7.366], [6.071, 8.482, 9.761], [5.118, 6.359, 5.066], [9.864, 5.05, 5.815], [2.919, 9.566, 9.368], [0.968, 2.781, 9.583], [3.905, 4.874, 10.284], [6.378, 1.912, 11.492], [9.252, 0.925, 7.518], [0.346, 1.408, 5.385], [2.719, 5.817, 10.879], [6.62, 9.999, 7.38], [1.799, 3.466, 8.329], [5.679, 4.941, 7.155], [5.818, 0.955, 5.207], [9.896, 6.909, 12.046], [1.825, 1.175, 6.062], [6.314, 6.93, 10.232], [1.164, 7.209, 6.273], [4.845, 2.131, 5.758], [5.746, 4.946, 5.522], [6.578, 7.002, 11.826], [6.485, 3.294, 9.391], [1.703, 10.051, 6.068], [0.93, 1.293, 10.282], [5.104, 5.908, 9.849], [8.67, 3.897, 12.142], [7.088, 4.204, 12.48], [5.318, 7.782, 7.396], [0.31, 5.913, 6.847], [3.46, 8.271, 5.721], [4.548, 3.937, 11.462], [8.858, 8.914, 8.547], [5.643, 9.071, 8.329], [2.883, 8.48, 10.603], [2.117, 8.838, 8.146], [7.311, 4.863, 5.058], [4.976, 3.59, 5.006], [1.847, 2.175, 7.35], [2.095, 8.552, 6.548], [8.996, 7.359, 9.057], [9.877, 5.296, 14.806], [7.728, 0.782, 9.572], [9.296, 1.217, 5.888], [9.779, 0.17, 13.796], [3.22, 3.998, 9.059], [4.357, 10.012, 8.647], [9.771, 6.56, 7.872], [7.609, 6.538, 9.308], [6.4, 3.652, 7.839], [5.002, 7.804, 5.796], [8.697, 2.614, 5.312], [9.669, 7.435, 10.522], [8.28, 0.032, 5.339], [10.257, 0.293, 9.786], [0.981, 2.186, 14.384], [9.288, 2.789, 13.169], [8.989, 0.033, 8.833], [7.367, 2.205, 10.238], [0.984, 7.251, 12.225], [6.719, 10.214, 5.743], [3.318, 1.574, 5.484], [5.481, 2.404, 7.268], [0.726, 1.469, 11.879], [10.401, 1.584, 13.276], [8.514, 4.124, 5.87], [2.29, 0.458, 9.916], [6.064, 8.851, 5.118], [5.762, 3.231, 12.286], [2.15, 5.961, 14.414], [1.253, 4.799, 7.58], [2.506, 7.244, 11.625], [6.301, 2.441, 21.17], [8.923, 9.539, 18.906], [7.765, 2.439, 22.563], [7.594, 5.6, 17.663], [6.587, 4.209, 15.578], [1.048, 5.942, 21.174], [1.048, 9.446, 21.17], [1.05, 2.445, 21.18], [9.023, 9.455, 20.973], [3.812, 7.695, 22.929], [4.676, 0.748, 19.172], [0.747, 0.184, 15.93], [9.477, 5.314, 12.071], [6.618, 4.187, 22.992], [3.775, 9.456, 20.974], [6.021, 0.841, 14.344], [5.015, 4.23, 19.36], [3.81, 4.193, 22.94], [5.188, 7.69, 21.464], [7.77, 5.938, 22.562], [6.45, 9.611, 13.399], [1.373, 7.694, 22.982], [9.026, 2.442, 20.981], [5.182, 0.692, 21.462], [3.62, 2.75, 18.854], [7.673, 0.56, 18.623], [7.309, 0.989, 15.801], [10.432, 0.695, 21.465], [2.389, 9.678, 17.762], [6.921, 7.8, 13.617], [3.919, 9.264, 18.857], [6.623, 7.69, 22.988], [3.658, 5.959, 18.835], [6.001, 0.874, 17.322], [7.77, 9.443, 22.559], [9.663, 9.105, 15.128], [10.181, 0.683, 19.378], [4.784, 0.564, 15.741], [2.52, 5.942, 22.559], [6.297, 9.441, 21.174], [2.519, 2.443, 22.568], [9.058, 4.194, 22.936], [9.792, 4.173, 19.301], [1.366, 0.692, 22.991], [7.814, 7.846, 18.642], [5.3, 2.573, 13.66], [0.585, 7.826, 15.474], [3.05, 9.013, 14.887], [9.057, 0.691, 22.938], [10.305, 7.808, 19.332], [5.573, 9.3, 17.509], [6.486, 7.522, 17.19], [6.615, 0.692, 22.988], [1.356, 4.018, 16.165], [3.808, 0.695, 22.936], [1.369, 4.196, 22.994], [10.435, 7.694, 21.46], [9.032, 2.296, 18.857], [1.173, 8.142, 17.578], [10.434, 4.191, 21.468], [2.494, 7.562, 19.093], [9.025, 5.944, 20.976], [9.062, 7.696, 22.93], [3.777, 5.939, 20.976], [2.519, 9.446, 22.558], [3.775, 2.447, 20.982], [5.182, 4.188, 21.467], [0.17, 6.176, 17.402], [6.299, 5.938, 21.177], [9.208, 6.063, 18.798], [5.059, 7.56, 19.305], [5.319, 7.284, 14.999], [1.008, 1.86, 16.235], [2.495, 4.347, 18.807], [3.451, 7.396, 14.822], [3.535, 7.359, 12.897], [6.22, 4.244, 17.206], [4.938, 2.789, 17.263], [5.136, 5.834, 17.287], [9.821, 9.219, 17.179], [7.328, 3.015, 18.037], [9.032, 7.746, 13.216], [9.988, 2.288, 17.065], [0.809, 5.595, 15.635], [7.782, 8.113, 15.602], [2.343, 1.887, 17.418], [8.67, 3.062, 10.721], [2.825, 6.955, 16.604]]}, "structure_after_r2SCAN": {"cell_angstrom": [10.5, 10.5, 28.0], "elements": "O O O O Si O Si O O O O O Si O O Si Si Si O Si Si O O O Si O Si O O Si O O O Si O O O O O Si Si O O Si O O O O O Si Si O O O O O O Si Si O Si O O O Si Si O O Si O O Si O Hf Hf O O O O O O O O O O O O Hf O O Hf Hf O O O Hf Hf O O Hf O Hf Hf O Hf Hf Hf Hf O O Hf O Hf O O O O O O O O O O Hf O O O O Hf Hf Hf Hf O O O O Hf O Hf O O Hf O O Mo O Mo O Mo O O O O O O Mo O O O O", "tags": "0100111100100001010001101111000100100000111011001000101111110001101011012121122222111221122212221112111211211122221211112111212221121222222121111111111111111111", "positions_angstrom": [[7.958, 3.794, 7.366], [6.097, 8.493, 9.752], [5.118, 6.359, 5.066], [9.864, 5.05, 5.815], [2.92, 9.6, 9.332], [0.941, 2.81, 9.555], [3.944, 4.897, 10.2], [6.444, 1.962, 11.552], [9.252, 0.925, 7.518], [0.346, 1.408, 5.385], [2.756, 5.852, 10.75], [6.62, 9.999, 7.38], [1.799, 3.466, 8.329], [5.679, 4.941, 7.155], [5.818, 0.955, 5.207], [10.043, 6.884, 11.947], [1.825, 1.175, 6.062], [6.355, 6.938, 10.2], [1.164, 7.209, 6.273], [4.845, 2.131, 5.758], [5.746, 4.946, 5.522], [6.666, 6.999, 11.777], [6.483, 3.27, 9.391], [1.703, 10.051, 6.068], [0.939, 1.308, 10.212], [5.151, 5.925, 9.784], [8.759, 3.918, 12.035], [7.189, 4.293, 12.34], [5.318, 7.782, 7.396], [0.31, 5.913, 6.847], [3.46, 8.271, 5.721], [4.596, 3.994, 11.394], [8.858, 8.914, 8.547], [5.643, 9.071, 8.329], [2.904, 8.538, 10.561], [2.117, 8.838, 8.146], [7.311, 4.863, 5.058], [4.976, 3.59, 5.006], [1.847, 2.175, 7.35], [2.095, 8.552, 6.548], [9.026, 7.369, 9.041], [10.242, 5.238, 14.597], [7.723, 0.762, 9.586], [9.296, 1.217, 5.888], [9.949, 0.224, 13.716], [3.245, 3.98, 9.02], [4.357, 10.012, 8.647], [9.771, 6.56, 7.872], [7.654, 6.542, 9.3], [6.4, 3.652, 7.839], [5.002, 7.804, 5.796], [8.697, 2.614, 5.312], [9.794, 7.443, 10.451], [8.28, 0.032, 5.339], [10.265, 0.292, 9.763], [1.14, 2.328, 14.18], [9.341, 2.803, 13.076], [8.984, 0.028, 8.828], [7.389, 2.201, 10.229], [1.112, 7.233, 12.178], [6.719, 10.214, 5.743], [3.318, 1.574, 5.484], [5.481, 2.404, 7.268], [0.804, 1.494, 11.795], [10.51, 1.654, 13.188], [8.514, 4.124, 5.87], [2.302, 0.507, 9.826], [6.064, 8.851, 5.118], [5.824, 3.373, 12.245], [2.505, 5.922, 14.208], [1.253, 4.799, 7.58], [2.601, 7.263, 11.528], [6.684, 2.522, 20.867], [9.284, 9.657, 18.604], [8.148, 2.52, 22.259], [7.929, 5.728, 17.43], [7.069, 4.25, 15.357], [1.43, 6.023, 20.87], [1.431, 9.527, 20.866], [1.433, 2.526, 20.876], [9.406, 9.536, 20.669], [4.195, 7.776, 22.626], [5.036, 0.821, 18.883], [1.239, 0.218, 15.632], [9.607, 5.302, 11.945], [7.001, 4.268, 22.689], [4.158, 9.537, 20.67], [6.274, 0.999, 13.997], [5.398, 4.306, 19.053], [4.193, 4.274, 22.636], [5.571, 7.771, 21.16], [8.153, 6.019, 22.258], [6.726, 9.715, 13.151], [1.756, 7.775, 22.679], [9.409, 2.523, 20.677], [5.565, 0.773, 21.159], [4.0, 2.804, 18.561], [8.044, 0.665, 18.243], [7.557, 1.178, 15.447], [10.815, 0.776, 21.161], [2.732, 9.741, 17.493], [7.126, 7.914, 13.472], [4.264, 9.335, 18.565], [7.006, 7.77, 22.685], [4.001, 6.015, 18.529], [6.302, 0.89, 16.958], [8.153, 9.524, 22.256], [9.943, 9.053, 14.882], [10.556, 0.757, 19.091], [5.087, 0.574, 15.404], [2.903, 6.023, 22.256], [6.68, 9.522, 20.87], [2.902, 2.524, 22.264], [9.441, 4.274, 22.633], [10.185, 4.258, 19.005], [1.749, 0.772, 22.688], [8.18, 7.962, 18.425], [5.387, 2.794, 13.654], [0.929, 7.831, 15.216], [3.353, 9.053, 14.696], [9.44, 0.772, 22.634], [10.682, 7.896, 19.031], [5.883, 9.366, 17.223], [6.812, 7.565, 17.048], [6.998, 0.773, 22.685], [1.768, 4.031, 15.977], [4.191, 0.776, 22.632], [1.752, 4.276, 22.69], [10.818, 7.775, 21.157], [9.417, 2.39, 18.562], [1.527, 8.199, 17.307], [10.817, 4.272, 21.165], [2.871, 7.64, 18.834], [9.408, 6.025, 20.673], [9.445, 7.776, 22.626], [4.16, 6.02, 20.673], [2.902, 9.527, 22.254], [4.158, 2.528, 20.678], [5.565, 4.269, 21.164], [0.521, 6.221, 17.142], [6.682, 6.018, 20.874], [9.563, 6.146, 18.521], [5.452, 7.608, 18.971], [5.581, 7.326, 14.769], [1.39, 1.882, 15.983], [2.872, 4.404, 18.556], [3.735, 7.434, 14.61], [3.72, 7.404, 12.705], [6.588, 4.291, 16.955], [5.333, 2.827, 16.965], [5.481, 5.862, 16.981], [10.184, 9.299, 16.882], [7.737, 3.201, 17.854], [9.224, 7.752, 13.098], [10.341, 2.254, 16.78], [1.172, 5.573, 15.42], [8.055, 8.191, 15.43], [2.735, 1.933, 17.179], [8.718, 3.05, 10.636], [3.135, 6.968, 16.395]]}, "run_times": ["melt and quench of 2 cells with the learned potential PET-MAD, 64 runs (160 atoms): 2,015 to 5,347 s each on 4 vCPUs (AMD EPYC, Intel Xeon).", "r²SCAN relaxation, 128 runs (160 atoms): 120 to 696 s each on 16 vCPUs (AMD EPYC, Intel Xeon).", "HSE06 single point, 4 runs (160 atoms): 704 to 788 s each on 16 vCPUs (AMD EPYC, Intel Xeon)."]}